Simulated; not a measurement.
{"formula": "Ca2In3Bi3", "space_group": "Pmmm", "property": "orbital make-up of the electronic states", "method": {"name": "r²SCAN+rVV10, with Löwdin's projections of the states", "program": "our DFT code", "known_error": "In our tests on 61 crystals, our DFT code and VASP agreed within 0.05 eV on a centre and 1 point on a share nine times in ten, but another choice of orbitals often changes a share by 10 to 60% of itself, and typically moves a centre by 0.1 eV, or by 0.3 for an early metal's d and 0.7 for a metal's p."}, "notes": ["Our DFT code projects the states on free atoms' orbitals, made orthogonal by Löwdin's method, and our own script averages over energy, so counts and shares are approximate.", "A shell's centre is the mean energy of the middle 80% of its filled states, over all its element's atoms, and its marks are the means around their 10% and 90% points. Its count includes its share of the bonds, so a formally empty shell has one too.", "Energies are from the Fermi level, and states are counted down to −17 eV. A shell may have gaps between its marks, so its centre is a mean and needn't be a level. Weight in a distant band can pull a mark far out, and the centre too.", "Densities of states are of both spins, and are converged to about 5%, except beside narrow peaks and in dips. Those at the Fermi level are averaged over about 0.1 eV, so beside a steep edge they take in its tail.", "The rest of the states lies in shells that aren't named, such as most elements' outer s, or in no orbital, as between the atoms. Most metals' empty p shells aren't projected on, so their neighbours' counts and shares take in part of that weight.", "The empty d shell of Ca is projected on for the shares, and not for the counts.", "The d shell of Ca is wide enough to take in part of the neighbours' states, so its weight at the Fermi level can be too high.", "These states are calculated without spin–orbit coupling, which would split Bi 6p and In 5p."], "values": {"filled_shells": {"In 5s": {"electrons_per_atom": 1.5, "centre_eV": -4.88, "lower_mark_eV": -7.3, "upper_mark_eV": -0.9}, "In 5p": {"electrons_per_atom": 2.0, "centre_eV": null, "lower_mark_eV": null, "upper_mark_eV": -0.6}, "Bi 6s": {"electrons_per_atom": 1.8, "centre_eV": -10.89, "lower_mark_eV": -12.1, "upper_mark_eV": -5.7}, "Bi 6p": {"electrons_per_atom": 3.5, "centre_eV": -2.69, "lower_mark_eV": -5.7, "upper_mark_eV": -0.7}}, "states_at_the_fermi_level_per_eV_per_atom": 0.41, "mean_states_per_eV_per_atom_in_ranges_from_the_fermi_level": {"−1.5 to 0 eV": 0.45, "−0.3 to 0 eV": 0.43, "0 to 0.3 eV": 0.4, "0 to 1.5 eV": 0.46}, "shares_at_the_fermi_level_percent": {"Bi 6p": 38, "In 5p": 28, "Ca 3d": 16, "In 5s": 12, "Bi 6s": 3, "the rest": 4}, "states_at_the_fermi_level_per_eV_per_atom_of_its_element": {"Ca 3d": 0.26, "In 5s": 0.13, "In 5p": 0.3, "Bi 6s": 0.032, "Bi 6p": 0.42}}, "structure": {"cell": {"a": 4.715, "b": 5.101, "c": 9.386}, "sites": [["Ca", "2q", 0, 0, 0.2505], ["In", "1e", 0, 0.5, 0], ["In", "2t", 0.5, 0.5, 0.2388], ["Bi", "1b", 0.5, 0, 0], ["Bi", "1d", 0.5, 0, 0.5], ["Bi", "1g", 0, 0.5, 0.5]], "relaxed_in": "r²SCAN+rVV10", "starting_structure": "a calculated one from the Alexandria database"}, "ground_state": {"method": "r²SCAN+rVV10", "program": "our DFT code", "energy_above_hull_meV_per_atom": 61, "magnetic_order": "none"}, "notes_on_the_results": {"notes": ["Part of In 5p lies far down, among the s bands, which pull its lower mark down to −9.2 eV, and can pull its centre too, which comes out at −3.09 eV, so neither is given as a value.", "Within 1.5 eV of the Fermi level the density of states, per eV and atom and averaged over about 0.1 eV, is highest (0.51) at the upper end of that range. Within 1.5 eV of the Fermi level it is lowest (0.39) at +0.20 eV."]}, "run_times": {"this_property": ["Our DFT code, r²SCAN+rVV10 single point with density of states, 2 runs (8 atoms, 224 k-points, 1,274-point k-mesh for the density of states): 24 to 26 s each on 16 vCPUs (AMD EPYC).", "Of these, the runs added for the analysis of the shells (methods run: r²SCAN+rVV10) used 6.9 vCPU-minutes.", "Of these, the runs added for the analysis of the Fermi level (methods run: r²SCAN+rVV10) used 6.4 vCPU-minutes.", "A calculation may also rest on runs that weren't added for it."]}}